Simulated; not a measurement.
{"formula": "SrPdInGa", "space_group": "R3m", "property": "plasma frequency and Fermi velocity", "method": {"name": "r²SCAN", "program": "The DFT code and BoltzTraP2 26.3.1", "known_error": "In our tests on 28 metals, its plasma frequencies missed the measured ones by 13% in the median and were mostly too high, most of all in the magnets Fe and FeSn, at 1.7 and 2.6 times the measured."}, "notes": ["BoltzTraP2 interpolated the bands from 264 irreducible k-points. The sums over the Fermi surface are at 300 K, without spin–orbit coupling. The plasma frequency is Drude's, unscreened. All electrons are taken to have one mean free path λ, which isn't calculated. Correlations that make electrons heavier are left out."], "values": {"plasma_frequency_eV": 5.23, "rms_fermi_velocity_1e5_m_per_s": 6.9, "resistivity_times_mean_free_path_1e-16_ohm_m2": 13.4, "lowest_plasma_frequency_eV": 3.99, "highest_plasma_frequency_eV": 5.75, "resistivity_times_mean_free_path_along_best_axis_1e-16_ohm_m2": 11.9, "resistivity_times_mean_free_path_along_worst_axis_1e-16_ohm_m2": 18.0}, "structure": {"cell": {"a": 4.469, "c": 17.251}, "sites": [["Sr", "3a", 0, 0, 0], ["Pd", "3a", 0, 0, 0.1959], ["In", "3a", 0, 0, 0.799], ["Ga", "3a", 0, 0, 0.5451]], "relaxed_in": "r²SCAN", "starting_structure": "a calculated one from the Alexandria database"}, "ground_state": {"method": "r²SCAN", "program": "dft", "energy_above_hull_meV_per_atom": 92, "magnetic_order": "none"}, "notes_on_the_results": {"notes": ["The plasma frequency is 5.75 eV in the ab plane and 3.99 along c, with a root mean square of 5.23. On their own k-mesh, these sums have 0.55 states per eV and atom at the Fermi level.", "The resistivity times λ is 11.9 × 10⁻¹⁶ Ω m² in the ab plane and 18.0 along c, with a harmonic mean of 13.4."]}, "run_times": {"this_property": ["r²SCAN single point with band energies, 3 runs (4 atoms, 500 k-points): from 13 s (bands at 98 k-points) to 22 s (bands at 320 k-points) on 4 vCPUs (AMD EPYC), summing to 51 s.", "BoltzTraP2, band interpolation and Boltzmann transport, 2 runs (4 atoms, 3 bands): 11 s (98 irreducible k-points) and 13 s (264 irreducible k-points) on 4 vCPUs (AMD EPYC).", "Together these used 5.0 vCPU-minutes."]}}